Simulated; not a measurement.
{"formula": "Hf2Zr2C3", "space_group": "C2/m", "property": "surface energy and work function", "of": {"face": "(1 0 0)", "termination": "half a plane of C, with HfZr at 1.39 Å beneath it as cut"}, "method": {"name": "r²SCAN on a slab", "program": "dft", "known_error": "In our r²SCAN tests, work functions were 0.2 eV too low on average and up to 0.7 (37 faces of 16 crystals), and five elements' mean surface energies within 21% of measurement; compounds' are untested."}, "notes": ["The surface stress is rough: in our test on one face of a metal, it went from 0.8 to 1.9 N/m with the mesh and the thickness.", "The cut leaves half of one plane on each side, and a face that ends in a whole plane can have very different values.", "The slab is bare and stoichiometric. A learned potential (PET-OMat) chose its cut and starting positions, from which r²SCAN relaxed it. A reconstruction may have been missed, and no other thickness was tried.", "The values leave out spin–orbit coupling."], "values": {"surface_energy_J_per_m2": 2.68, "work_function_eV": 4.72, "tensile_surface_stress_averaged_over_directions_N_per_m": 1.1, "outer_atoms_move_out_from_slab_middle_A": {"C": -0.3}}, "structure": {"cell": {"a": 10.911, "b": 3.314, "c": 5.735, "beta": 99.52}, "sites": [["Hf", "4i", 0.3741, 0, 0.1098], ["Zr", "4i", 0.1329, 0, 0.3683], ["C", "2a", 0, 0, 0], ["C", "4i", 0.2508, 0, 0.7507]], "relaxed_in": "r²SCAN", "starting_structure": "a calculated one from the Alexandria database", "slab": {"atoms": 42, "thickness_A": 16.1, "surface_cell": {"a": 5.73, "b": 6.63, "gamma": 90.0}}}, "ground_state": {"method": "r²SCAN", "program": "dft", "energy_above_hull_meV_per_atom": 20, "magnetic_order": "none"}, "notes_on_the_results": {"notes": ["The cut breaks 21.0 Hf–Zr (3.40 Å), 10.5 Hf–C (2.31 Å), 5.3 Hf–Hf (3.21 Å), 5.3 Zr–C (2.36 Å) and 5.3 Zr–Zr (3.48 Å) bonds per nm², for the two new faces together.", "Another cut of this face gives 3.04 J/m², as the mean of its two sides."]}, "run_times": {"this_property": ["The learned potential PET-OMat, first guess at the structure, which DFT may not use (7 atoms): 9 s on 4 vCPUs (AMD EPYC).", "The learned potential PET-OMat, screening and relaxations of candidate slabs, 3 runs (at most 112 atoms): from 40 s (1 face) to 2.9 min (15 faces) on 16 vCPUs (AMD EPYC), summing to 4.3 min.", "r²SCAN relaxation in a fixed cell, 4 runs (cell with vacuum, 5 steps): from 34 s (21 atoms, 121 k-points) to 89 s (42 atoms, 42 k-points) on 16 vCPUs (AMD EPYC), summing to 3.5 min.", "r²SCAN single point, 8 runs: from 21 s (7 atoms, 2,176 k-points) to 85 s (42 atoms, 90 k-points, cell with vacuum) on 16 vCPUs (AMD EPYC), summing to 6.1 min.", "Together these used 3.7 vCPU-hours.", "These runs were for 4 cuts of its faces together."]}}